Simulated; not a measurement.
{"formula": "Cs2TlAg3Cl6", "space_group": "P4/mmm", "property": "orbital make-up of the electronic states", "method": {"name": "r²SCAN+rVV10, with Löwdin's projections of the states", "program": "our DFT code", "known_error": "In our tests on 61 crystals, our DFT code and VASP agreed within 0.05 eV on a centre and 1 point on a share nine times in ten, but another choice of orbitals often changes a share by 10 to 60% of itself, and typically moves a centre by 0.1 eV, or by 0.3 for an early metal's d and 0.7 for a metal's p."}, "notes": ["Our DFT code projects the states on free atoms' orbitals, made orthogonal by Löwdin's method, and our own script averages over energy, so counts and shares are approximate.", "A shell's centre is the mean energy of the middle 80% of its filled states, over all its element's atoms, and its marks are the means around their 10% and 90% points. Its count includes its share of the bonds, so a formally empty shell has one too.", "Energies are from the valence-band top, and states are counted down to −12 eV, or −17 for Cs 5p, Tl 6s, Tl 6p and Cl 3p. A shell may have gaps between its marks, so its centre is a mean and needn't be a level. Weight in a distant band can pull a mark far out, and the centre too.", "The shares of the highest filled and the lowest empty state are means over any states that are degenerate with them. Those within 0.3 eV can differ, since a flatter band nearby can outweigh that state.", "The empty d shell of Cs isn't projected on, so the other atoms' shares take in part of that weight.", "These states are calculated without spin–orbit coupling, which would split Cs 5p and Tl 6p.", "The remaining notes are on the crystal's structure and ground state.", "r²SCAN+rVV10 puts Cu's and Ag's filled d levels too high, so such a compound's gap is typically 1 to 2 eV too narrow, and can close."], "caution": "Some of these results are doubtful; see the notes after them.", "values": {"filled_shells": {"Cs 5p": {"electrons_per_atom": 6.0, "centre_eV": -8.53, "lower_mark_eV": -8.6, "upper_mark_eV": -8.4}, "Tl 6s": {"electrons_per_atom": 2.0, "centre_eV": -4.2, "lower_mark_eV": -5.9, "upper_mark_eV": -1.6}, "Tl 6p": {"electrons_per_atom": 0.8, "centre_eV": null, "lower_mark_eV": null, "upper_mark_eV": -2.8}, "Ag 4d": {"electrons_per_atom": 9.8, "centre_eV": -3.59, "lower_mark_eV": -5.1, "upper_mark_eV": -2.1}, "Cl 3p": {"electrons_per_atom": 5.6, "centre_eV": -3.52, "lower_mark_eV": -5.4, "upper_mark_eV": -2.0}}, "shares_within_0.3_eV_of_the_valence_band_top_percent": {"Cl 3p": 55, "Ag 4d": 44, "the rest": 1}, "shares_within_0.3_eV_of_the_conduction_band_bottom_percent": {"Cl 3p": 7, "Ag 4d": 4, "Tl 6s": 3, "Tl 6p": 1, "the rest": 86}, "shares_of_the_highest_filled_state_percent": {"Cl 3p": 57, "Ag 4d": 43}, "shares_of_the_lowest_empty_state_percent": {"Ag 4d": 4, "Tl 6s": 3, "Cl 3p": 3, "the rest": 90}}, "structure": {"cell": {"a": 5.178, "c": 14.518}, "sites": [["Cs", "2g", 0, 0, 0.2884], ["Tl", "1a", 0, 0, 0], ["Ag", "1d", 0.5, 0.5, 0.5], ["Ag", "2h", 0.5, 0.5, 0.1059], ["Cl", "2h", 0.5, 0.5, 0.3407], ["Cl", "4i", 0, 0.5, 0.1323]], "relaxed_in": "r²SCAN+rVV10", "starting_structure": "a calculated one from the Alexandria database"}, "ground_state": {"method": "r²SCAN+rVV10", "program": "our DFT code", "energy_above_hull_meV_per_atom": 83, "magnetic_order": "none"}, "notes_on_the_results": {"notes": ["Part of Tl 6p lies far down, among the s bands, which pull its lower mark down to −15.7 eV, and can pull its centre too, which comes out at −6.35 eV, so neither is given as a value.", "The highest energy at which Cs 5p holds most of the states is −8.42 eV, and the next band begins 2.05 eV above that.", "The rest of the states lies in shells that aren't named, such as most elements' outer s, or in no orbital, as between the atoms. At the conduction-band bottom it is so large that the named shells are a poor description. Most metals' empty p shells aren't projected on, so their neighbours' counts and shares take in part of that weight.", "The remaining notes are on the crystal's structure and ground state.", "The crystal's relaxation moved far from the starting structure."]}, "run_times": {"this_property": ["Our DFT code, r²SCAN+rVV10 single point with density of states (12 atoms, 75 k-points, 484-point k-mesh for the density of states): 27 s on 16 vCPUs (Intel Xeon)."]}}